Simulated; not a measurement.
{"formula": "SrAuSi3", "space_group": "I4mm", "property": "relaxed structure and ground state", "method": {"name": "revPBE", "program": "dft", "in_general": "The crystal is relaxed with density functional theory in a plane-wave PAW code, using revPBE, a GGA functional, with spin. DFT starts from a learned potential's guess (PET-MAD or PET-OMat) where that lies near the starting structure, and from the starting structure too where the guess goes far. A few collinear magnetic orders are tried wherever a moment survives, and the relaxation keeps the starting symmetry unless such an order lowers it. All this is at 0 K, for perfectly ordered crystals, without zero-point energy, spin–orbit coupling, a Hubbard U or long-range dispersion forces."}, "structure": {"cell": {"a": 4.48, "c": 10.017}, "sites": [["Sr", "2a", 0, 0, 0], ["Au", "2a", 0, 0, 0.3669], ["Si", "2a", 0, 0, 0.6228], ["Si", "4b", 0, 0.5, 0.2431]], "relaxed_in": "revPBE", "starting_structure": "a calculated one from the Materials Project", "before_relaxation": {"space_group": "I4mm", "cell": {"a": 4.428, "c": 9.91}, "sites": [["Sr", "2a", 0, 0, 0], ["Au", "2a", 0, 0, 0.3658], ["Si", "2a", 0, 0, 0.6205], ["Si", "4b", 0, 0.5, 0.2432]]}}, "values": {"volume_Å3_per_atom": 20.11, "density_g_per_cm3": 6.09, "formation_energy_eV_per_atom": -0.338, "band_gap_eV": 0.0, "magnetic_order": "none"}, "notes_on_the_results": {"notes": ["Relaxed SrAuSi₃: space group I4mm, 5 atoms in the primitive cell, 20.11 Å³ per atom, 6.09 g/cm³", "Neighbours: Sr has 12 Si (4 at 3.31, 4 at 3.40 and 4 at 3.41 Å) and 4 Au at 3.44 Å [1 more Si at 3.78 Å]. Au has 5 Si at 2.56 Å and 4 Sr at 3.44 Å. Si1 has 4 Si at 2.54 Å, 1 Au at 2.56 Å and 4 Sr at 3.40 Å [1 more Sr at 3.78 Å]. Si2 has 2 Si at 2.54 Å, 2 Au at 2.56 Å and 4 Sr (2 at 3.31 and 2 at 3.41 Å) [4 more Si at 3.17 Å].", "Formation energy: −0.338 eV per atom, from fcc Sr (space group Fm-3m, ferromagnetic in revPBE, unlike the real metal), fcc Au (space group Fm-3m) and Si (space group Fd-3m).", "Magnetism: no moments survive from a start with parallel spins.", "Band gap (revPBE): none, so it is a metal. The density of states at the Fermi level, averaged over about 0.1 eV, is 0.29 per eV per atom."]}, "run_times": {"this_calculation": ["revPBE single point, 4 runs (5 atoms): from 5 s (400 k-points, light settings) to 8 s (864 k-points) on 4 vCPUs (AMD EPYC), summing to 25 s.", "revPBE relaxation, 2 runs (5 atoms): 9 s (400 k-points, 5 steps) and 14 s (864 k-points, 4 steps) on 4 vCPUs (AMD EPYC).", "revPBE single point with band energies (5 atoms, 432 k-points, bands at 199 k-points): 12 s on 4 vCPUs (AMD EPYC).", "Together these used 4.0 vCPU-minutes."]}}